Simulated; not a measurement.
{"formula": "C4H9N7", "space_group": "P2_1/m", "property": "spin–orbit splittings at the band edges", "method": {"name": "r²SCAN with spin–orbit coupling", "program": "dft", "known_error": "In our tests on 11 semiconductors with no atom heavier than tellurium, r²SCAN's split-off energies were typically 5% under the measured ones (in Carrier and Wei, arXiv:cond-mat/0403409), while its gaps are usually too narrow, and its spin splittings have had only one test against measurement (Sakano et al., arXiv:1205.3005)."}, "notes": ["The bands, and so the gap, were made self-consistent with spin–orbit coupling, with no atom moved.", "The crystal has an inversion, which with time reversal keeps every level twofold, so no band's spins are split.", "Coordinates of k are in the reciprocal axes of the conventional cell.", "The remaining notes are on the crystal's structure and ground state.", "In a crystal of molecules, the gap in r²SCAN+rVV10 was typically 35 to 45% narrower than by G₀W₀ in our tests."], "values": {"r²SCAN_gap_without_the_coupling_eV": 5.38, "r²SCAN_gap_with_the_coupling_eV": 5.38, "valence_top_at": "near k = (0.17, 0, −0.5)", "conduction_bottom_at": "zone-boundary point k = (0.5, 0.5, 0)", "valence_spin_splitting_meV": 0, "valence_spin_splitting_coefficient_α_eV_Å": 0, "conduction_spin_splitting_meV": 0, "conduction_spin_splitting_coefficient_α_eV_Å": 0}, "structure": {"cell": {"a": 6.924, "b": 6.603, "c": 7.637, "beta": 96.13}, "sites": [["C", "2e", 0.0812, 0.25, 0.3316], ["C", "2e", 0.2179, 0.25, 0.198], ["C", "4f", 0.1098, 0.6376, 0.7041], ["H", "2e", 0.0095, 0.25, -0.0159], ["H", "2e", 0.1497, 0.25, 0.4658], ["H", "2e", 0.2492, 0.25, 0.9354], ["H", "2e", 0.4533, 0.25, 0.3816], ["H", "2e", 0.5022, 0.25, 0.1583], ["H", "4f", 0.1358, 0.56, 0.8291], ["H", "4f", 0.1598, 0.5618, 0.592], ["N", "2e", 0.1544, 0.25, 0.0287], ["N", "2e", 0.4056, 0.25, 0.2502], ["N", "2e", 0.4565, 0.25, 0.7772], ["N", "2e", 0.5453, 0.25, 0.6329], ["N", "2e", 0.5903, 0.25, 0.9131], ["N", "2e", 0.7343, 0.25, 0.6796], ["N", "2e", 0.7614, 0.25, 0.8526]], "relaxed_in": "r²SCAN+rVV10", "starting_structure": "a measured one from the Crystallography Open Database"}, "ground_state": {"method": "r²SCAN+rVV10", "program": "dft", "energy_above_hull_meV_per_atom": 237, "magnetic_order": "none"}, "notes_on_the_results": {"notes": ["Without the coupling, neither edge is a threefold level that lies clear of the other bands, so no split-off energy is given.", "The remaining notes are on the crystal's structure and ground state.", "Its volume ends 8% smaller than in the measured structure from which it began. The calculation leaves out thermal and zero-point expansion."]}, "run_times": {"this_property": ["r²SCAN single point (40 atoms, 36 k-points): 9 s on 4 vCPUs (AMD EPYC).", "r²SCAN single point (40 atoms, 120 k-points): 10 s on 16 vCPUs (AMD EPYC).", "r²SCAN single point with band energies, 2 runs (40 atoms, 36 k-points): 8 s (bands at 35 k-points) and 11 s (bands at 75 k-points) on 16 vCPUs (AMD EPYC).", "r²SCAN+SOC single point with band energies (40 atoms, 36 k-points, with a search for the band edges over many further k-points): 12 s on 16 vCPUs (AMD EPYC).", "Together these used 12 vCPU-minutes."]}}